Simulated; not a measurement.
{"series": "Core levels of the products of the adsorption of chlorinating gases on bare Rh(111)", "what_changes": "the gas", "about": "These values are gathered from the members' own records, and the series may have further members that aren't given here. A pair of members is compared in the methods that have both. The methods disagree on it if two put it in opposite orders, each by more than any stated margin, and it's otherwise too close to tell if one is within that margin. Signs are counted likewise. A percentage is null where the mean size is within the margin. Agreement between methods doesn't show that they're right.", "quantities": [{"quantity": "Cl 2p3/2 binding energy from the Fermi level, in eV", "methods_and_checks": ["Plane-wave PAW DFT in VASP 6.6.1, as the difference of total energies with and without a core hole, corrected on a surface for the hole's periodic images. Each functional takes the same structure, which r²SCAN+rVV10 in our DFT code relaxed, mostly from a learned potential's proposal. Each element's binding energies are tied to one measured line, so the functionals' agreement on their size shows little, and it's their changes between members that test them. The runs have a frozen core, and on our test molecules r²SCAN's 2p shifts of Al, Si, P and S were on average 6 to 7% larger than all-electron PySCF's, by up to 0.6 eV, and some metals' were off by as large a share or more. A small shift whose initial- and final-state parts nearly cancel can be off by a larger one. A member with unlike atoms of an element gives the sort that its note names. Unless the quantity names an element, that atom can be of another element from one member to the next, as the one that binds comes first. Outside metals each face has its own zero, its vacuum level, so a change of binding energy between faces includes that of their potentials, and spectra wouldn't show it as it stands. Members can differ in their site and coverage, and their own records have the known errors."], "members": [{"member": "HCl", "note": "2p3/2 of Cl, bonded to 3 Rh of the surface", "r²SCAN": 198.64, "RPBE": 198.73, "PBEsol": 198.77}, {"member": "Cl2", "note": "2p3/2 of Cl, bonded to 3 Rh of the surface", "r²SCAN": 198.56, "RPBE": 198.64, "PBEsol": 198.69}, {"member": "BCl3", "note": "2p3/2 of Cl, bonded to 3 Rh of the surface; its sort is unchecked against measurements", "r²SCAN": 198.63, "RPBE": 198.71, "PBEsol": 198.77}, {"member": "SOCl2", "note": "2p3/2 of Cl, bonded to 3 Rh of the surface", "r²SCAN": 198.56, "RPBE": 198.65, "PBEsol": 198.7}], "agreement": {"margin": 0.1, "all methods": {"on_each_member's_sign": {"agree": 4, "disagree": 0}, "on_each_pair's_order": {"agree": 0, "disagree": 0, "too_close_to_tell": 6}}, "RPBE against r²SCAN": {"on_each_member's_sign": {"agree": 4, "disagree": 0}, "on_each_pair's_order": {"agree": 0, "disagree": 0, "too_close_to_tell": 6}, "mean_difference": 0.085, "mean_absolute_difference_as_percent_of_the_mean_size": 0.0, "mean_absolute_difference_in_changes_between_members_as_percent_of_their_mean_size": null}, "PBEsol against r²SCAN": {"on_each_member's_sign": {"agree": 4, "disagree": 0}, "on_each_pair's_order": {"agree": 0, "disagree": 0, "too_close_to_tell": 6}, "mean_difference": 0.135, "mean_absolute_difference_as_percent_of_the_mean_size": 0.1, "mean_absolute_difference_in_changes_between_members_as_percent_of_their_mean_size": null}}}, {"quantity": "shift of the named atom's line from the free molecule's, in eV", "methods_and_checks": ["Plane-wave PAW DFT in VASP 6.6.1, as the difference of total energies with and without a core hole, corrected on a surface for the hole's periodic images. Each functional takes the same structure, which r²SCAN+rVV10 in our DFT code relaxed, mostly from a learned potential's proposal. Each element's binding energies are tied to one measured line, so the functionals' agreement on their size shows little, and it's their changes between members that test them. The runs have a frozen core, and on our test molecules r²SCAN's 2p shifts of Al, Si, P and S were on average 6 to 7% larger than all-electron PySCF's, by up to 0.6 eV, and some metals' were off by as large a share or more. A small shift whose initial- and final-state parts nearly cancel can be off by a larger one. A member with unlike atoms of an element gives the sort that its note names. Unless the quantity names an element, that atom can be of another element from one member to the next, as the one that binds comes first. Outside metals each face has its own zero, its vacuum level, so a change of binding energy between faces includes that of their potentials, and spectra wouldn't show it as it stands. Members can differ in their site and coverage, and their own records have the known errors."], "members": [{"member": "HCl", "note": "2p3/2 of Cl, bonded to 3 Rh of the surface; counted from free HCl's Cl bonded to H", "r²SCAN": -3.62, "RPBE": -3.69, "PBEsol": -3.33}, {"member": "Cl2", "note": "2p3/2 of Cl, bonded to 3 Rh of the surface; counted from free Cl2's Cl bonded to Cl", "r²SCAN": -4.22, "RPBE": -4.22, "PBEsol": -3.93}, {"member": "BCl3", "note": "1s of B in BCl2, bonded to 2 Cl, and to 2 Rh of the surface; counted from free BCl3's B bonded to 3 Cl; its sort is unchecked against measurements", "r²SCAN": -4.97, "RPBE": -4.78, "PBEsol": -4.48}, {"member": "SOCl2", "note": "2p3/2 of Cl, bonded to 3 Rh of the surface; counted from free SOCl2's Cl bonded to S", "r²SCAN": -2.73, "RPBE": -2.71, "PBEsol": -2.44}], "agreement": {"margin": 0.1, "all methods": {"on_each_member's_sign": {"agree": 4, "disagree": 0}, "on_each_pair's_order": {"agree": 6, "disagree": 0}}, "RPBE against r²SCAN": {"on_each_member's_sign": {"agree": 4, "disagree": 0}, "on_each_pair's_order": {"agree": 6, "disagree": 0}, "mean_difference": 0.035, "mean_absolute_difference_as_percent_of_the_mean_size": 1.8, "mean_absolute_difference_in_changes_between_members_as_percent_of_their_mean_size": 10.9}, "PBEsol against r²SCAN": {"on_each_member's_sign": {"agree": 4, "disagree": 0}, "on_each_pair's_order": {"agree": 6, "disagree": 0}, "mean_difference": 0.34, "mean_absolute_difference_as_percent_of_the_mean_size": 8.8, "mean_absolute_difference_in_changes_between_members_as_percent_of_their_mean_size": 8.2}}}, {"quantity": "shift from the substrate's own line, of a surface atom that the species has changed, in eV", "methods_and_checks": ["Plane-wave PAW DFT in VASP 6.6.1, as the difference of total energies with and without a core hole, corrected on a surface for the hole's periodic images. Each functional takes the same structure, which r²SCAN+rVV10 in our DFT code relaxed, mostly from a learned potential's proposal. Each element's binding energies are tied to one measured line, so the functionals' agreement on their size shows little, and it's their changes between members that test them. The runs have a frozen core, and on our test molecules r²SCAN's 2p shifts of Al, Si, P and S were on average 6 to 7% larger than all-electron PySCF's, by up to 0.6 eV, and some metals' were off by as large a share or more. A small shift whose initial- and final-state parts nearly cancel can be off by a larger one. A member with unlike atoms of an element gives the sort that its note names. Unless the quantity names an element, that atom can be of another element from one member to the next, as the one that binds comes first. Outside metals each face has its own zero, its vacuum level, so a change of binding energy between faces includes that of their potentials, and spectra wouldn't show it as it stands. Members can differ in their site and coverage, and their own records have the known errors."], "members": [{"member": "HCl", "note": "3d5/2 of surface Rh bonded to 9 Rh, and to Cl of the species", "r²SCAN": -0.34, "RPBE": -0.34, "PBEsol": -0.33}, {"member": "Cl2", "note": "3d5/2 of surface Rh bonded to 9 Rh, and to Cl of the species", "r²SCAN": -0.35, "RPBE": -0.35, "PBEsol": -0.34}, {"member": "BCl3", "note": "3d5/2 of surface Rh bonded to 9 Rh, and to B of the species; its sort is unchecked against measurements", "r²SCAN": -0.37, "RPBE": -0.37, "PBEsol": -0.39}, {"member": "SOCl2", "note": "3d5/2 of surface Rh bonded to 9 Rh, and to S of the species", "r²SCAN": -0.19, "RPBE": -0.21, "PBEsol": -0.22}], "agreement": {"margin": 0.1, "all methods": {"on_each_member's_sign": {"agree": 4, "disagree": 0}, "on_each_pair's_order": {"agree": 3, "disagree": 0, "too_close_to_tell": 3}}, "RPBE against r²SCAN": {"on_each_member's_sign": {"agree": 4, "disagree": 0}, "on_each_pair's_order": {"agree": 3, "disagree": 0, "too_close_to_tell": 3}, "mean_difference": -0.005, "mean_absolute_difference_as_percent_of_the_mean_size": 1.6, "mean_absolute_difference_in_changes_between_members_as_percent_of_their_mean_size": null}, "PBEsol against r²SCAN": {"on_each_member's_sign": {"agree": 4, "disagree": 0}, "on_each_pair's_order": {"agree": 3, "disagree": 0, "too_close_to_tell": 3}, "mean_difference": -0.0075, "mean_absolute_difference_as_percent_of_the_mean_size": 5.6, "mean_absolute_difference_in_changes_between_members_as_percent_of_their_mean_size": null}}}]}